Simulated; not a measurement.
{"formula": "Cu2IrS4", "space_group": "Imma", "property": "electric field gradients and quadrupole couplings", "method": {"name": "r²SCAN", "program": "dft", "known_error": "These runs use's own PAW data, which differ from the ground state's."}, "notes": ["The gradients are for atoms at rest. Vzz is the tensor's principal value of largest size. A coupling is the size of eQVzz/h, for the isotope's tabulated quadrupole moment Q (Stone, IAEA, INDC(NDS)-0833, 2021). A site's number counts its element's sites in the structure's order.", "Spin–orbit coupling is left out, which can move the gradients at and beside Ir. In our tests it moved some heavy elements' by next to nothing, and Bi's in Bi₂Se₃ by over half."], "values": {"sites": {"Cu1": {"Vzz_1e21_V_per_m2": -1.91, "asymmetry": 0.57, "isotope": "63Cu", "quadrupole_coupling_size_MHz": 10.2, "highest_NQR_line_MHz": 5.34}, "Cu2": {"Vzz_1e21_V_per_m2": 1.52, "asymmetry": 0.19, "isotope": "63Cu", "quadrupole_coupling_size_MHz": 8.09, "highest_NQR_line_MHz": 4.07}, "Ir": {"Vzz_1e21_V_per_m2": -14.3, "asymmetry": 0.69, "Vzz_axis": "at 42° to its shortest bond (to S)", "isotope": "191Ir", "quadrupole_coupling_size_MHz": 281, "highest_NQR_line_MHz": 151}, "S1": {"Vzz_1e21_V_per_m2": 1.15, "asymmetry": 0.02, "isotope": "33S", "quadrupole_coupling_size_MHz": 1.93, "highest_NQR_line_MHz": 0.965}, "S2": {"Vzz_1e21_V_per_m2": -3.73, "asymmetry": 0.38, "isotope": "33S", "quadrupole_coupling_size_MHz": 6.26, "highest_NQR_line_MHz": 3.2}}}, "structure": {"cell": {"a": 6.824, "b": 7.014, "c": 9.863}, "sites": [["Cu", "4c", 0.25, 0.25, 0.25], ["Cu", "4e", 0, 0.25, 0.6387], ["Ir", "4a", 0, 0, 0], ["S", "8h", 0, 0.0245, 0.2391], ["S", "8i", 0.2295, 0.25, 0.9964]], "relaxed_in": "r²SCAN", "starting_structure": "a calculated one from the Alexandria database"}, "ground_state": {"method": "r²SCAN", "program": "dft", "energy_above_hull_meV_per_atom": 92, "magnetic_order": "none"}, "notes_on_the_results": {"notes": ["By Löwdin's projections in the DFT code, Ir's d orbitals hold 7.73 electrons, and dxy + dx²−y² − (dxz + dyz)/2 − dz² is −0.08, with z along the axis of Vzz. These counts move charge from anions to cations, so they compare only between sites with like neighbours, and to about 0.03 electron. A positive imbalance makes Vzz more positive, but uneven p orbitals, which aren't counted, often outweigh it.", "The gradient at Ir is less sure than the known error says.", "At Cu1, Cu2, S1 and S2, a coarser mesh of k-points may change the gradient by up to a quarter, or by 0.04 × 10²¹ V/m² where it is small."]}, "run_times": {"this_property": ["r²SCAN single point with electric field gradients (14 atoms, 10×10×10 k-mesh): 66 s on 4 vCPUs (Intel Xeon).", "r²SCAN single point with electric field gradients on a coarser k-mesh as a check (14 atoms, 384 k-points): 25 s on 4 vCPUs (Intel Xeon).", "r²SCAN single point (14 atoms, 384 k-points): 16 s on 16 vCPUs (AMD EPYC).", "Together these used 10 vCPU-minutes."]}}